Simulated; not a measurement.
{"formula": "Nd5Ga3", "space_group": "I4/mcm", "property": "electric field gradients and quadrupole couplings", "method": {"name": "r²SCAN", "program": "our DFT code", "known_error": "These runs use our DFT code's usual PAW data, as the ground state did."}, "notes": ["The gradients are for atoms at rest. Vzz is the tensor's principal value of largest size. A coupling is the size of eQVzz/h, for the isotope's tabulated quadrupole moment Q (Stone, IAEA, INDC(NDS)-0833, 2021). A site's number counts its element's sites in the structure's order.", "The gradients are those of the magnetic state, whose order, uneven filling of the orbitals or slight distortion can give a site a gradient or an asymmetry that the structure's symmetry forbids. Where it makes a site's atoms differ, the largest is given. An NQR line leaves out the hyperfine field of that order, which would split it.", "In our tests on five metals of lanthanides with 4f in the core, each relaxed in both codes, our DFT code's and VASP's gradients at atoms other than the lanthanide and Pt differed by up to a quarter, and small ones and their asymmetries by more.", "Any hyperfine field from the 4f moments of Nd is left out.", "The remaining notes are on the crystal's structure and ground state.", "Nd is calculated as trivalent, with its 4f electrons held in the core, so their moment and levels are left out. Its PAW file is pslibrary's, regenerated with an added f projector that was set by agreement with VASP."], "caution": "The crystal's structure or ground state is in some doubt; see the notes after the results.", "values": {"sites": {"Nd1": {"Vzz_1e21_V_per_m2": null}, "Nd2": {"Vzz_1e21_V_per_m2": null}, "Ga1": {"Vzz_1e21_V_per_m2": 2.13, "asymmetry": 0.0, "Vzz_axis": "along c (towards a neighbouring Nd)", "isotope": "69Ga", "quadrupole_coupling_size_MHz": 8.81, "highest_NQR_line_MHz": 4.41}, "Ga2": {"Vzz_1e21_V_per_m2": 2.02, "asymmetry": 0.32, "Vzz_axis": "at right angles to c (towards a neighbouring Ga)", "isotope": "69Ga", "quadrupole_coupling_size_MHz": 8.35, "highest_NQR_line_MHz": 4.24}}}, "structure": {"cell": {"a": 7.877, "c": 14.591}, "sites": [["Nd", "4c", 0, 0, 0], ["Nd", "16l", 0.1747, 0.6747, 0.1486], ["Ga", "4a", 0, 0, 0.25], ["Ga", "8h", 0.3839, 0.8839, 0]], "relaxed_in": "r²SCAN", "starting_structure": "a calculated one from the Materials Project"}, "ground_state": {"method": "r²SCAN", "program": "our DFT code", "energy_above_hull_meV_per_atom": 14, "magnetic_order_without_4f_moments": "ferromagnetic", "kind_of_order_is_decided_in_this_method": false}, "notes_on_the_results": {"notes": ["In 10²¹ V/m², Vzz comes out as +12.9 (asymmetry 0.00) at Nd1 and +7.57 (asymmetry 0.32) at Nd2. That isn't given as a value, since the 4f electrons are frozen as a round shell, which leaves out their own gradient.", "By Löwdin's projections in our DFT code, Ga1's p orbital along the axis of Vzz holds 0.87 electrons, and the two across it 0.89 each on average; Ga2's p orbital along the axis of Vzz holds 0.76 electrons, and the two across it 0.87 each on average. These counts move charge from anions to cations, so they compare only between sites with like neighbours, and to about 0.03 electron. In our tests an imbalance of under 0.2 electron followed the gradient poorly.", "The remaining notes are on the crystal's structure and ground state.", "The crystal lies 14 meV per atom above another structure of this formula, one built by analogy with a form of Pr₅Ga₃, in space group P4/ncc.", "The magnetic order is undecided, since the lowest states are too close to rank with confidence. DFT often gives a metal weak moments, outside its 4f shells, that the real one lacks, so this one's may not be real."]}, "run_times": {"this_property": ["Our DFT code, r²SCAN single point with electric field gradients (16 atoms, 432 k-points, spin-polarised): 8.9 min on 16 vCPUs (Intel Xeon).", "Our DFT code, r²SCAN single point with electric field gradients on a coarser k-mesh as a check (16 atoms, 200 k-points, spin-polarised): 3.9 min on 4 vCPUs (Intel Xeon).", "Our DFT code, r²SCAN single point (16 atoms, 200 k-points, spin-polarised): 74 s on 16 vCPUs (AMD EPYC).", "Together these used 3.0 vCPU-hours."]}}